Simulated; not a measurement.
{"formula": "Sc5Bi2Sb2", "space_group": "Cmce", "property": "plasma frequency and Fermi velocity", "method": {"name": "r²SCAN", "program": "The DFT code and BoltzTraP2 26.3.1", "known_error": "In our tests on 28 metals, its plasma frequencies missed the measured ones by 13% in the median and were mostly too high, most of all in the magnets Fe and FeSn, at 1.7 and 2.6 times the measured."}, "notes": ["BoltzTraP2 interpolated the bands from 538 irreducible k-points. The sums over the Fermi surface are at 300 K, without spin–orbit coupling. The plasma frequency is Drude's, unscreened. All electrons are taken to have one mean free path λ, which isn't calculated. Correlations that make electrons heavier are left out.", "These are the figures of the magnetic order that is given, and can change much with that order.", "The remaining notes are on the crystal's structure and ground state.", "r²SCAN can give a metal moments that are too large, or that the real one lacks, and can choose the wrong order."], "structure": {"cell": {"a": 14.582, "b": 7.836, "c": 7.825}, "sites": [["Sc", "4a", 0, 0, 0], ["Sc", "16g", 0.1314, 0.1532, 0.3419], ["Bi", "8d", 0.2023, 0, 0], ["Sb", "8f", 0, 0.1477, 0.6448]], "relaxed_in": "r²SCAN", "starting_structure": "a calculated one from the Alexandria database"}, "values": {"plasma_frequency_eV": 1.37, "rms_fermi_velocity_1e5_m_per_s": 2.08, "resistivity_times_mean_free_path_1e-16_ohm_m2": 57.8, "lowest_plasma_frequency_eV": 1.3, "highest_plasma_frequency_eV": 1.44, "resistivity_times_mean_free_path_along_best_axis_1e-16_ohm_m2": 53.4, "resistivity_times_mean_free_path_along_worst_axis_1e-16_ohm_m2": 63.6, "spin_polarisation_of_current_percent": 45}, "ground_state": {"method": "r²SCAN", "program": "dft", "energy_above_hull_meV_per_atom": 37, "magnetic_order": "ferromagnetic"}, "notes_on_the_results": {"notes": ["The plasma frequency is 1.44 eV along b, 1.38 along c and 1.30 along a, with a root mean square of 1.37.", "The resistivity times λ is 53.4 × 10⁻¹⁶ Ω m² along b, 57.2 along c and 63.6 along a, with a harmonic mean of 57.8.", "The mean plasma frequency is 1.17 eV for the majority spin and 0.72 eV for the minority spin, which add in squares. In these sums the two spins have 0.26 and 0.16 states per eV and atom, with root-mean-square velocities of 2.25 and 1.76 × 10⁵ m/s. With one relaxation time, the current's spin polarisation is 45%, in favour of the majority spin."]}, "run_times": {"this_property": ["r²SCAN single point with band energies, 7 runs (18 atoms, 240 k-points, spin-polarised): from 42 s (bands at 39 k-points) to 2.5 min (bands at 538 k-points) on 16 vCPUs (AMD EPYC), summing to 11 min.", "BoltzTraP2, band interpolation and Boltzmann transport, 4 runs (18 atoms, 18 bands): from 4 s (39 irreducible k-points) to 5 s (538 irreducible k-points) on 4 vCPUs (AMD EPYC), summing to 17 s.", "Together these used 2.9 vCPU-hours."]}}